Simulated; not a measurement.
{"formula": "Ga5P3Se2S", "space_group": "Pmm2", "property": "phonon spectrum", "method": {"name": "harmonic phonons by finite displacements in r²SCAN", "program": "The DFT code for the forces and phonopy 4.13 for the dynamical matrices, with our own scripts for the force constants, their interpolation and the sums", "known_error": "In our tests of r²SCAN on insulators without moments, the highest optical frequency at Γ, without any longitudinal shift, was typically 1.3% from the measured one (91 crystals) and the entropy at 298 K 1.2% (62), with nine in ten within about 6 and 4%, but one soft polar mode was 30% too low. Those tests had phonopy's usual interpolation, and not this one, which hasn't been tested against measurement. It's least sure for the softest sound waves, which it can make too stiff or too soft, and so for the displacements, above all in layers, chains or molecules."}, "notes": ["The force constants are from frozen waves at 8 distinct wavevectors, on a superlattice that is at least 7 Å across.", "The LO–TO splitting is from Born charges and ε∞ found by perturbation theory with r²SCAN.", "The optical frequencies at Γ are without the shift of the longitudinal modes.", "On a superlattice under 10 Å across the displacements may be off by 5% or more, since it has few of the long waves on which they rest.", "The sums over the modes are given whether or not the crystal survives to each temperature, and leave out anharmonicity and thermal expansion.", "An instability between the calculated wavevectors could be missed, as could a weak one to a uniform strain.", "The Debye temperature is that of a Debye spectrum with the same mean frequency, and can lie far from the usual one, which rests on the sound waves.", "Wavevectors q are in the reciprocal axes of the conventional cell.", "The remaining notes are on the crystal's structure and ground state.", "The gap in r²SCAN is typically 20 to 30% too narrow, by our tests."], "values": {"has_imaginary_modes": false, "highest_frequency_cm-1": 420, "optical_frequencies_at_gamma_cm-1": [53, 69, 76, 89, 99, 100, 105, 107, 112, 139, 152, 156, 198, 205, 206, 223, 236, 244, 251, 341, 348, 356, 358, 358, 359, 360, 363, 384, 390, 406], "highest_longitudinal_frequency_at_gamma_cm-1": 420, "frequencies_at_zone_boundary_cm-1": {"q = (0, 1/2, 0)": [23, 34, 42, 56, 64, 82, 86, 89, 98, 107, 107, 124, 125, 143, 161, 200, 205, 206, 225, 242, 244, 249, 338, 356, 356, 356, 357, 358, 360, 376, 387, 396, 420], "q = (0, 0, 1/2)": [59, 64, 65, 69, 71, 81, 85, 89, 90, 94, 97, 103, 126, 172, 184, 195, 205, 207, 219, 227, 251, 262, 343, 352, 357, 358, 359, 361, 369, 376, 382, 385, 391], "q = (0, 1/2, 1/2)": [60, 64, 65, 69, 78, 87, 88, 89, 90, 93, 99, 107, 130, 163, 172, 190, 205, 207, 228, 232, 251, 258, 342, 357, 357, 358, 358, 359, 367, 379, 380, 382, 395], "q = (1/2, 0, 1/2)": [68, 73, 75, 77, 95, 100, 114, 115, 123, 130, 139, 149, 150, 200, 209, 212, 217, 221, 227, 229, 232, 246, 333, 339, 351, 352, 356, 358, 365, 370, 387, 388, 388], "q = (1/2, 1/2, 1/2)": [82, 82, 84, 85, 90, 102, 104, 115, 116, 129, 132, 148, 153, 203, 206, 211, 217, 222, 224, 226, 237, 242, 335, 340, 340, 352, 356, 364, 370, 370, 384, 389, 390], "q = (1/2, 0, 0)": [82, 84, 92, 93, 96, 97, 111, 112, 115, 125, 126, 137, 146, 189, 197, 198, 221, 221, 232, 238, 249, 258, 337, 346, 347, 352, 357, 361, 367, 369, 383, 383, 387], "q = (1/2, 1/2, 0)": [87, 92, 94, 97, 101, 101, 102, 110, 113, 127, 127, 135, 145, 181, 194, 198, 218, 221, 234, 238, 254, 256, 334, 344, 352, 354, 356, 361, 369, 369, 374, 387, 390]}, "dispersion_cm-1": {"(ζ, 0, 0)": {"ζ = 0": [0, 0, 0, 53, 69, 76, 94, 99, 100, 105, 107, 112, 139, 152, 156, 198, 206, 223, 223, 236, 244, 251, 341, 348, 357, 357, 358, 359, 363, 384, 384, 390, 406], "ζ = 1/4*": [49, 66, 67, 89, 90, 95, 97, 97, 119, 121, 130, 136, 140, 155, 177, 203, 215, 222, 228, 236, 236, 250, 341, 342, 347, 358, 359, 363, 367, 376, 385, 386, 393], "ζ = 1/2": [82, 84, 92, 93, 96, 97, 111, 112, 115, 125, 126, 137, 146, 189, 197, 198, 221, 221, 232, 238, 249, 258, 337, 346, 347, 352, 357, 361, 367, 369, 383, 383, 387]}, "(0, ζ, 0)": {"ζ = 0": [0, 0, 0, 53, 69, 76, 89, 100, 100, 105, 107, 112, 139, 152, 156, 198, 205, 206, 223, 242, 244, 251, 341, 348, 356, 357, 358, 360, 363, 372, 390, 394, 420], "ζ = 1/4*": [15, 21, 39, 48, 64, 79, 89, 98, 99, 106, 107, 113, 137, 145, 160, 199, 205, 206, 224, 242, 244, 250, 340, 351, 356, 357, 358, 360, 361, 374, 388, 395, 420], "ζ = 1/2": [23, 34, 42, 56, 64, 82, 86, 89, 98, 107, 107, 124, 125, 143, 161, 200, 205, 206, 225, 242, 244, 249, 338, 356, 356, 356, 357, 358, 360, 376, 387, 396, 420]}, "(0, 0, ζ)": {"ζ = 0": [0, 0, 0, 53, 69, 76, 89, 99, 100, 106, 107, 112, 139, 155, 156, 200, 205, 206, 223, 236, 244, 255, 341, 350, 356, 357, 359, 360, 363, 382, 384, 394, 406], "ζ = 1/4*": [39, 44, 57, 66, 68, 75, 82, 88, 94, 96, 104, 119, 125, 158, 180, 205, 206, 208, 221, 226, 244, 260, 346, 346, 356, 358, 359, 360, 369, 378, 381, 391, 398], "ζ = 1/2": [59, 64, 65, 69, 71, 81, 85, 89, 90, 94, 97, 103, 126, 172, 184, 195, 205, 207, 219, 227, 251, 262, 343, 352, 357, 358, 359, 361, 369, 376, 382, 385, 391]}}, "density_of_states": {"bin_width_cm-1": 25, "percent_of_modes": [0, 1, 7, 13, 10, 8, 2, 4, 11, 8, 2, 0, 0, 7, 15, 11, 1]}, "mean_frequency_cm-1": 219, "mean_frequency_by_element_cm-1": {"Ga": 179, "P": 321, "Se": 156, "S": 240}, "debye_temperature_of_the_mean_frequency_K": 420, "widest_gap_cm-1": 71, "branch_groups": [{"branches": 22, "range_cm-1": [0, 262], "kinetic_energy_percent": {"Ga": 58, "Se": 27}}, {"branches": 11, "range_cm-1": [333, 420], "kinetic_energy_percent": {"P": 67, "Ga": 20, "S": 13}}], "zero_point_energy_meV_per_atom": 40.7, "vibrational_free_energy_meV_per_atom": {"50 K": 40, "100 K": 37, "200 K": 21, "298 K": -4, "600 K": -124, "1000 K": -341}, "vibrational_entropy_J_per_K_mol_atoms": {"50 K": 3.0, "100 K": 9.3, "200 K": 20.7, "298 K": 29.2, "600 K": 45.6, "1000 K": 58.1}, "isochoric_heat_capacity_J_per_K_mol_atoms": {"50 K": 5.9, "100 K": 12.8, "200 K": 19.8, "298 K": 22.3, "600 K": 24.2, "1000 K": 24.7}, "isochoric_specific_heat_at_298_K_J_per_g_K": 0.389, "mean_on_site_force_constant_N_per_m": {"Ga": 169, "P": 205, "Se": 136, "S": 140}, "rms_displacement_along_one_axis_at_298_K_Å": {"Ga": 0.092, "P": 0.084, "Se": 0.094, "S": 0.111}, "rms_displacement_along_one_axis_at_0_K_Å": {"Ga": 0.043, "P": 0.047, "Se": 0.042, "S": 0.057}, "rms_displacement_by_axis_at_298_K_Å": {"Ga": {"a": 0.093, "b": 0.089, "c": 0.094}, "P": {"a": 0.084, "b": 0.083, "c": 0.085}, "Se": {"a": 0.091, "b": 0.092, "c": 0.098}, "S": {"a": 0.142, "b": 0.09, "c": 0.092}}}, "structure": {"cell": {"a": 3.85, "b": 11.437, "c": 5.493}, "sites": [["Ga", "1a", 0, 0, 0], ["Ga", "2g", 0, 0.3416, 0.0083], ["Ga", "2h", 0.5, 0.1653, 0.4971], ["P", "1c", 0.5, 0, 0.7511], ["P", "2g", 0, 0.1693, 0.2487], ["Se", "2h", 0.5, 0.3456, 0.7293], ["S", "1b", 0, 0.5, 0.2422]], "relaxed_in": "r²SCAN", "starting_structure": "a calculated one, made by putting other elements into a structure from the Materials Project or the Crystallography Open Database and relaxing it with the learned potential PET-OMat"}, "ground_state": {"method": "r²SCAN", "program": "dft", "energy_above_hull_meV_per_atom": 5, "magnetic_order": "none"}, "notes_on_the_results": {"notes": ["For the interpolation, each force constant, apart from the dipoles' part, which is summed by Ewald's method, is shared among its pair's periodic images, with weights that fall as the seventh power of their distance, and the shares are then adjusted to meet Born and Huang's conditions of rotational invariance and zero stress. That leaves the modes at the superlattice's own wavevectors as they were calculated.", "The zone's boundary is listed only where a wave doubles the cell. The softest mode there has 60% of its kinetic energy on Ga, 22% on Se and 18% on P, and moves the atoms mostly along a.", "The dispersion's lines are in the reciprocal axes of the conventional cell, and run from Γ up to the wave that doubles the primitive cell. A point with * is interpolated, which is least sure for the lowest branches, and can make a real mode imaginary, or an imaginary one real. At ζ = 0 the longitudinal modes have their shift for that direction. On a superlattice under 10 Å across, a low mode with * can be off by half or more, as one was in our test of HfVGe."]}, "run_times": {"this_property": ["r²SCAN single point, 23 runs (11 atoms, 96 k-points): 21 to 30 s each on 4 vCPUs (AMD EPYC), summing to 10 min.", "r²SCAN single point, 69 runs (22 atoms, 48 k-points): 13 to 21 s each on 16 vCPUs (AMD EPYC), summing to 19 min.", "r²SCAN DFPT permittivity and Born charges with their ground state (11 atoms, 64 k-points, 216-point k-mesh for the density and further k-points of its own for the field's response): 68 s on 16 vCPUs (AMD EPYC).", "phonopy, phonon spectrum and thermal properties from given force constants (11 atoms): 3 s on 4 vCPUs (AMD EPYC).", "phonopy, phonon spectrum and thermal properties from given force constants (11 atoms): 10 s on 1 vCPU (Intel Xeon).", "phonopy, phonon density of states from given force constants (11 atoms): 2 s on 1 vCPU (Intel Xeon).", "phonopy, phonon dispersion from given force constants (11 atoms): 1 s on 1 vCPU (Intel Xeon).", "Together these used 6.1 vCPU-hours."]}}